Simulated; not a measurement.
{"material": "amorphous SiO₂/largely crystalline HfO₂ with an oxide layer of 75% Y and 25% Ta", "family": "dipole layers between amorphous silica and largely crystalline hafnia", "design": {"dopant": "Y", "codopant": "Ta", "share": 25}, "added_cations_1e14_per_cm2": {"Ta": 1.81, "Y": 5.44}, "method": "Learned potentials made this structure. NEP89 quenched the two films, and PET-MAD relaxed them, and then, with every mass set to 25 u, melted the middle of the stack at 5000 K, held it at 3200 K for 4.5 ps, cooled it to 1400 K in 9 ps and then to 100 K, and relaxed it. r²SCAN at 500 eV (PAW, Γ point, dipole correction) then relaxed it for up to 12 steps, towards 0.12 eV/Å. Atoms tagged 0 stayed where the potentials put them, and those tagged 2 moved as one body. The undoped stacks' and crystalline oxides' values were calculated beforehand in the DFT code, with the same PAW files. A threshold shift is the vacuum step of a blank, which is the same stack with a layer of HfO₂, less this stack's.", "check_against_measurements": "This method missed its check: for six elements, differences between mean shifts were 0.32 V off, where 0.25 was allowed and predicting no change gives 0.44. That supports a large change's direction, and not its size. The other quantities are unchecked. Measured with Y alone, in other stacks: −0.14 V for 0.1 nm of its oxide, and −0.22 V for 0.7 nm (Zheng et al., IEEE Transactions on Electron Devices, 2022).", "limits": "There is no silicon channel, gate metal or fixed charge, and the layer was put at the interface by hand. The potentials have no explicit long-range electrostatics. PET-MAD's energies favour large dipoles more than r²SCAN's do, so it probably exaggerates differences between layers. The slab's free faces can set its gap. The melt's height is fixed by an assumed volume for each oxide, which the added thickness mostly repeats.", "note": "This is one small glass. Its step scatters from glass to glass by 0.6 to 1.2 V, depending on the layer, so only the mean of many is a prediction. A state's shares are as the DFT code divides it among the atoms, and another division would give other shares.", "zero_of_the_shifts": "The blank only adds HfO₂ to HfO₂, which should shift nothing, yet its vacuum step lies 0.26 ± 0.05 V from that of the stack with no layer, for an unknown cause. So the zero of these shifts is unsure by about that much, and those from the blank were mostly more negative than the measured ones. This layer's mean shift is negative from the blank and positive from the stack with no layer, so the calculation doesn't show which way it moves a threshold.", "threshold_shift_of_all_cells_V": {"mean": -0.205, "standard_error": 0.072, "cells": 128, "mean_from_the_stack_with_no_layer": 0.06}, "r2SCAN": {"vacuum_step_hafnia_less_silica_eV": -1.045, "slab_gap_eV": 3.603, "highest_filled_state_shares": {"O": 0.96, "Si": 0.0, "Hf": 0.04, "Y": 0.0, "Ta": 0.0}, "lowest_empty_state_shares": {"O": 0.37, "Si": 0.01, "Hf": 0.18, "Y": 0.02, "Ta": 0.42}, "threshold_shift_V": -0.244, "largest_force_left_eV_per_angstrom": 0.031, "dopants": {"Ta": {"effective_coordination_number": 5.45, "oxygen_bond_angstrom": 1.959, "share_of_its_oxygens_on_Si": 0.1, "share_of_its_oxygens_on_Hf": 0.9}, "Y": {"effective_coordination_number": 5.39, "oxygen_bond_angstrom": 2.268, "share_of_its_oxygens_on_Si": 0.46, "share_of_its_oxygens_on_Hf": 0.54}}, "Si_O_Si_bridges": 43, "oxygens_on_one_Si": 10, "O_O_bonds": 0}, "structure_from_the_learned_potentials": {"cell_angstrom": [10.5, 10.5, 29.0], "elements": "O O O Si O Si Si Si Si O O O Si O O Si O O Si O Si O O Si O Si O Si O Si O O O O O Si O O Si O Si O O O O O O Si O O O O O O O Si O Si Si Si Si O Si O O O O O Si O O O O Hf O Hf Hf O O O O O O O O O Hf Hf O O O Hf O Hf O O O O Hf O Hf O O O Hf O Hf Hf O O O O Hf Hf Hf O Hf Hf O Hf O O O Hf Hf Hf O O O Hf O Hf O O O O O O O O Hf O O O Y Ta O Ta O O O O O Y Y Y O O O O O Y Y O O O", "tags": "1010011110010111110000110000100011111101010100100001000111101011010101002212212212222111212111222221221121112122122111121111221212211121211112221111111111111111111111", "positions_angstrom": [[4.877, 1.089, 10.02], [8.64, 5.703, 7.516], [2.268, 9.763, 9.127], [5.654, 4.928, 6.706], [6.681, 10.021, 8.816], [6.201, 1.062, 9.103], [3.197, 3.777, 12.817], [3.737, 6.185, 11.004], [1.764, 4.892, 9.19], [6.353, 4.644, 8.153], [8.553, 8.902, 7.398], [1.526, 3.41, 12.694], [1.719, 0.686, 8.497], [9.739, 2.765, 11.464], [7.41, 2.854, 12.365], [9.502, 9.227, 11.528], [6.126, 8.921, 11.74], [0.611, 9.194, 11.55], [2.967, 1.622, 5.928], [2.766, 3.223, 5.617], [8.082, 9.222, 8.895], [2.188, 3.916, 7.986], [7.322, 7.865, 9.588], [4.211, 1.211, 11.487], [8.873, 7.211, 5.369], [7.969, 4.474, 8.363], [9.904, 9.843, 5.357], [2.728, 4.519, 6.571], [10.003, 5.297, 12.438], [0.227, 0.651, 5.898], [0.451, 7.987, 6.738], [4.494, 1.259, 5.435], [2.501, 7.346, 14.846], [9.194, 9.645, 9.954], [8.226, 4.27, 9.962], [3.104, 8.413, 9.281], [1.315, 1.598, 9.718], [8.381, 6.361, 14.16], [8.563, 2.838, 5.975], [5.307, 0.763, 12.592], [8.208, 5.837, 5.945], [7.432, 1.818, 9.899], [2.876, 1.287, 7.522], [9.11, 0.058, 12.377], [8.455, 3.114, 7.589], [5.592, 3.574, 5.841], [3.573, 3.368, 14.345], [9.53, 8.482, 6.184], [0.432, 0.506, 7.514], [6.58, 5.996, 5.898], [1.726, 0.815, 5.236], [3.883, 2.806, 11.736], [4.114, 5.325, 6.832], [0.811, 6.047, 8.525], [7.326, 1.817, 5.56], [9.513, 6.737, 13.042], [2.948, 0.265, 11.743], [5.703, 9.754, 13.081], [5.915, 8.008, 10.388], [1.43, 6.865, 7.273], [8.085, 2.925, 10.929], [1.761, 5.754, 6.122], [0.239, 4.032, 11.802], [0.888, 4.394, 10.405], [8.563, 4.352, 5.289], [3.23, 5.287, 9.782], [5.712, 1.647, 7.673], [4.709, 8.562, 9.415], [5.797, 2.002, 6.102], [8.898, 7.773, 11.957], [2.737, 7.598, 7.903], [9.898, 2.016, 5.594], [8.176, 3.126, 21.951], [9.65, 10.125, 23.335], [6.58, 10.002, 17.759], [9.652, 3.125, 23.335], [1.813, 8.375, 22.232], [3.973, 10.473, 18.597], [0.446, 4.873, 23.703], [2.926, 6.625, 21.948], [9.656, 8.282, 19.501], [5.647, 6.627, 21.754], [8.505, 1.377, 23.764], [3.254, 4.875, 23.762], [8.174, 6.628, 21.952], [4.406, 8.338, 19.902], [4.9, 3.591, 16.305], [2.937, 8.488, 18.54], [0.445, 8.376, 23.706], [3.608, 5.311, 16.398], [5.646, 10.126, 21.754], [5.601, 10.073, 19.682], [6.701, 1.234, 19.846], [0.412, 6.655, 19.716], [0.399, 3.125, 21.747], [5.694, 1.375, 23.711], [2.928, 3.126, 21.947], [8.505, 8.378, 23.764], [4.4, 3.124, 23.338], [6.927, 6.551, 17.948], [7.063, 1.377, 22.239], [3.252, 1.376, 23.761], [4.086, 8.226, 16.911], [4.449, 9.007, 13.874], [7.064, 4.876, 22.238], [8.481, 4.869, 16.568], [5.596, 6.669, 19.644], [0.229, 10.13, 19.596], [0.397, 10.124, 21.748], [6.836, 5.033, 20.096], [0.397, 6.626, 21.749], [8.506, 4.878, 23.763], [8.191, 8.684, 18.231], [7.061, 8.377, 22.241], [1.815, 4.874, 22.232], [1.454, 9.824, 18.002], [2.455, 4.888, 18.08], [2.454, 1.234, 17.981], [8.753, 2.989, 18.418], [4.397, 10.125, 23.338], [1.597, 8.412, 20.157], [9.031, 0.03, 18.514], [1.605, 5.009, 19.926], [4.317, 6.918, 15.457], [1.814, 1.376, 22.232], [9.65, 6.626, 23.335], [6.235, 7.824, 15.554], [5.694, 4.875, 23.708], [1.538, 1.175, 19.885], [4.397, 6.624, 23.338], [5.649, 3.125, 21.754], [9.83, 3.162, 16.458], [8.95, 7.661, 16.607], [3.431, 5.364, 12.412], [3.252, 8.375, 23.76], [3.98, 5.959, 18.896], [0.445, 1.376, 23.703], [8.36, 1.72, 16.147], [1.571, 6.951, 17.958], [3.152, 0.738, 16.115], [7.26, 1.605, 17.821], [2.925, 10.126, 21.948], [8.174, 10.126, 21.951], [5.693, 8.375, 23.713], [0.808, 0.915, 11.644], [7.872, 4.689, 18.524], [10.112, 2.708, 14.564], [7.477, 6.456, 15.813], [6.934, 8.433, 19.944], [6.765, 10.176, 14.241], [9.384, 5.607, 19.094], [0.224, 7.434, 13.819], [0.82, 4.724, 16.702], [1.755, 1.873, 14.87], [8.208, 1.436, 13.859], [2.14, 8.849, 13.136], [3.416, 3.1, 17.752], [5.711, 1.72, 16.335], [0.867, 1.989, 16.968], [5.306, 6.57, 10.934], [2.841, 7.589, 10.791], [5.089, 10.128, 15.973], [0.606, 6.774, 15.906], [1.272, 0.191, 13.786], [6.311, 3.628, 17.777], [5.93, 5.251, 15.452]]}, "structure_after_r2SCAN": {"cell_angstrom": [10.5, 10.5, 29.0], "elements": "O O O Si O Si Si Si Si O O O Si O O Si O O Si O Si O O Si O Si O Si O Si O O O O O Si O O Si O Si O O O O O O Si O O O O O O O Si O Si Si Si Si O Si O O O O O Si O O O O Hf O Hf Hf O O O O O O O O O Hf Hf O O O Hf O Hf O O O O Hf O Hf O O O Hf O Hf Hf O O O O Hf Hf Hf O Hf Hf O Hf O O O Hf Hf Hf O O O Hf O Hf O O O O O O O O Hf O O O Y Ta O Ta O O O O O Y Y Y O O O O O Y Y O O O", "tags": "1010011110010111110000110000100011111101010100100001000111101011010101002212212212222111212111222221221121112122122111121111221212211121211112221111111111111111111111", "positions_angstrom": [[4.846, 1.087, 9.992], [8.64, 5.703, 7.516], [2.264, 9.772, 9.124], [5.654, 4.928, 6.706], [6.681, 10.021, 8.816], [6.186, 1.057, 9.098], [3.166, 3.823, 12.75], [3.723, 6.223, 10.982], [1.752, 4.886, 9.184], [6.353, 4.644, 8.153], [8.553, 8.902, 7.398], [1.499, 3.45, 12.649], [1.719, 0.686, 8.497], [9.693, 2.769, 11.436], [7.349, 2.912, 12.331], [9.469, 9.243, 11.473], [6.115, 8.975, 11.67], [0.577, 9.222, 11.483], [2.967, 1.622, 5.928], [2.766, 3.223, 5.617], [8.082, 9.222, 8.895], [2.188, 3.916, 7.986], [7.321, 7.86, 9.561], [4.16, 1.262, 11.44], [8.873, 7.211, 5.369], [7.969, 4.474, 8.363], [9.904, 9.843, 5.357], [2.728, 4.519, 6.571], [9.946, 5.313, 12.368], [0.227, 0.651, 5.898], [0.451, 7.987, 6.738], [4.494, 1.259, 5.435], [2.389, 7.455, 14.751], [9.195, 9.697, 9.911], [8.216, 4.292, 9.958], [3.102, 8.426, 9.26], [1.316, 1.63, 9.691], [8.248, 6.418, 13.988], [8.563, 2.838, 5.975], [5.248, 0.806, 12.549], [8.208, 5.837, 5.945], [7.404, 1.832, 9.891], [2.876, 1.287, 7.522], [9.048, 0.052, 12.328], [8.455, 3.114, 7.589], [5.592, 3.574, 5.841], [3.536, 3.412, 14.269], [9.53, 8.482, 6.184], [0.432, 0.506, 7.514], [6.58, 5.996, 5.898], [1.726, 0.815, 5.236], [3.857, 2.866, 11.661], [4.114, 5.325, 6.832], [0.811, 6.047, 8.525], [7.326, 1.817, 5.56], [9.431, 6.76, 12.925], [2.882, 0.347, 11.72], [5.659, 9.791, 13.004], [5.91, 8.025, 10.348], [1.43, 6.865, 7.273], [8.043, 2.95, 10.91], [1.761, 5.754, 6.122], [0.19, 4.041, 11.768], [0.855, 4.373, 10.374], [8.563, 4.352, 5.289], [3.209, 5.299, 9.785], [5.712, 1.647, 7.673], [4.706, 8.562, 9.369], [5.797, 2.002, 6.102], [8.853, 7.779, 11.809], [2.737, 7.598, 7.903], [9.898, 2.016, 5.594], [8.049, 3.275, 21.771], [9.522, 10.274, 23.156], [6.48, 10.119, 17.602], [9.524, 3.274, 23.156], [1.685, 8.524, 22.052], [3.872, 10.593, 18.432], [0.318, 5.022, 23.523], [2.798, 6.774, 21.768], [9.553, 8.416, 19.304], [5.519, 6.776, 21.574], [8.377, 1.525, 23.584], [3.126, 5.024, 23.582], [8.047, 6.777, 21.772], [4.308, 8.472, 19.729], [4.796, 3.697, 16.165], [2.833, 8.623, 18.379], [0.318, 8.525, 23.526], [3.514, 5.426, 16.25], [5.518, 10.274, 21.575], [5.502, 10.198, 19.511], [6.589, 1.366, 19.678], [0.304, 6.79, 19.547], [0.272, 3.273, 21.568], [5.566, 1.524, 23.531], [2.8, 3.274, 21.767], [8.378, 8.526, 23.584], [4.272, 3.273, 23.158], [6.832, 6.662, 17.776], [6.935, 1.525, 22.06], [3.125, 1.525, 23.581], [3.972, 8.342, 16.754], [4.39, 9.026, 13.751], [6.937, 5.025, 22.058], [8.396, 4.986, 16.414], [5.496, 6.806, 19.47], [0.121, 10.262, 19.419], [0.269, 10.273, 21.569], [6.728, 5.174, 19.925], [0.27, 6.775, 21.569], [8.378, 5.027, 23.583], [8.088, 8.806, 18.047], [6.933, 8.526, 22.061], [1.687, 5.022, 22.052], [1.35, 9.961, 17.83], [2.359, 5.014, 17.925], [2.36, 1.366, 17.842], [8.661, 3.117, 18.267], [4.269, 10.274, 23.159], [1.482, 8.556, 19.98], [8.926, 0.153, 18.332], [1.5, 5.156, 19.763], [4.222, 7.029, 15.302], [1.686, 1.524, 22.052], [9.523, 6.775, 23.155], [6.134, 7.929, 15.44], [5.567, 5.023, 23.528], [1.427, 1.307, 19.715], [4.27, 6.773, 23.158], [5.521, 3.273, 21.574], [9.742, 3.28, 16.307], [8.839, 7.78, 16.424], [3.404, 5.417, 12.391], [3.125, 8.524, 23.58], [3.882, 6.094, 18.731], [0.317, 1.525, 23.523], [8.29, 1.813, 16.013], [1.474, 7.076, 17.802], [3.059, 0.847, 15.979], [7.168, 1.734, 17.67], [2.797, 10.274, 21.768], [8.046, 10.275, 21.771], [5.565, 8.524, 23.533], [0.729, 0.94, 11.582], [7.772, 4.81, 18.367], [10.034, 2.818, 14.422], [7.365, 6.55, 15.655], [6.835, 8.562, 19.767], [6.703, 10.214, 14.17], [9.286, 5.748, 18.91], [0.124, 7.483, 13.695], [0.726, 4.838, 16.546], [1.661, 1.954, 14.749], [8.152, 1.466, 13.793], [2.072, 8.924, 13.077], [3.316, 3.223, 17.614], [5.618, 1.832, 16.195], [0.777, 2.116, 16.824], [5.294, 6.6, 10.924], [2.833, 7.622, 10.766], [4.99, 10.238, 15.857], [0.48, 6.889, 15.791], [1.15, 0.249, 13.712], [6.224, 3.751, 17.62], [5.831, 5.349, 15.293]]}, "run_times": ["melt and quench of 2 cells with the learned potential PET-MAD, 64 runs (166 atoms): 3,038 to 5,411 s each on 4 vCPUs (AMD EPYC).", "r²SCAN relaxation, 128 runs (166 atoms): 117 to 782 s each on 16 vCPUs (AMD EPYC, Intel Xeon).", "HSE06 single point, 4 runs (166 atoms): 373 to 841 s each on 16 vCPUs (AMD EPYC, Intel Xeon)."]}